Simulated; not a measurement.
{"series": "On the (110) face of a rutile difluoride, a metal atom takes 2 hfac in exchange for the surface's halide", "what_changes": "the compound", "about": "These values are gathered from the members' own records, and the series may have further members that aren't given here. A pair of members is compared in the methods that have both. The methods disagree on it if two put it in opposite orders, each by more than any stated margin, and it's otherwise too close to tell if one is within that margin. Signs are counted likewise. A percentage is null where the mean size is within the margin. Agreement between methods doesn't show that they're right.", "quantities": [{"quantity": "the energy to take up the last ligand from its acid, in eV", "methods_and_checks": ["A model of a step in thermal atomic layer etching. Materials and reagents are varied systematically, so this pair needn't be a known or workable etch. Each value is the energy of its equation's right side less the left, so a large positive one is a very unfavourable step. What isn't in square brackets is a gas. Each gas is the one written molecule, though some would condense or form dimers, as those of Al and Ga do strongly. Plane-wave PAW DFT, with no zero-point terms. Learned potentials proposed the structures, r²SCAN+rVV10 converged them, and any other method is a single point on those. RPBE has no dispersion term, so can put a state that dispersion binds, as it does a large adsorbed molecule, far too high. This sort missed our check against the temperatures at which chlorosilanes and TiCl₄ begin to etch fluoride powders, which tests only an order. Over 17 cases, the energy of an atom's whole removal from one flat face in r²SCAN+rVV10 put 28 of 38 like pairs (74%) in the measured order, where the mark was 75% and chance gives 50%. Those cases rest on seven slabs, and no other ligand or sort of surface was tested. With two or more ligands on the atom, one search alone can miss a far lower form. "], "members": [{"member": "CoF₂", "note": "[Co with 1 hfac] + Hhfac → [Co with 2 hfac] + HF. With 2 hfac, a form with a ligand on a neighbouring atom may lie lower. hfac is hexafluoroacetylacetonate. HSE06-D3(BJ), RPBE and rev-vdW-DF2 are less sure here.", "r²SCAN+rVV10": 0.17, "HSE06-D3(BJ)": 0.49, "rev-vdW-DF2": 0.19, "RPBE": 1.5}, {"member": "MgF₂", "note": "[Mg with 1 hfac] + Hhfac → [Mg with 2 hfac] + HF. hfac is hexafluoroacetylacetonate. By a learned potential, the surface with 2 hfac on its Mg atom and 2 F fewer is metastable by about 1.1 eV.", "r²SCAN+rVV10": 0.47, "HSE06-D3(BJ)": 0.62, "rev-vdW-DF2": 0.72, "RPBE": 1.94, "ωB97M-V": 0.45}, {"member": "NiF₂", "note": "[Ni with 1 hfac] + Hhfac → [Ni with 2 hfac] + HF. With 2 hfac, a form with a ligand on a neighbouring atom may lie lower. hfac is hexafluoroacetylacetonate. Its own record lists a doubt.", "r²SCAN+rVV10": -0.16, "HSE06-D3(BJ)": 0.22, "rev-vdW-DF2": -0.05, "RPBE": 1.4, "ωB97M-V": -0.1}, {"member": "ZnF₂", "note": "[Zn with 1 hfac] + Hhfac → [Zn with 2 hfac] + HF. hfac is hexafluoroacetylacetonate. By a learned potential, the surface with 2 hfac on its Zn atom and 2 F fewer is metastable by about 1.2 eV. Its own record lists a doubt.", "r²SCAN+rVV10": 0.23, "HSE06-D3(BJ)": 0.51, "rev-vdW-DF2": 0.42, "RPBE": 1.71, "ωB97M-V": 0.19}], "agreement": {"margin": 0.03, "all methods but RPBE": {"on_each_member's_sign": {"agree": 3, "disagree": 1}, "on_each_pair's_order": {"agree": 5, "disagree": 0, "too_close_to_tell": 1}}, "all methods": {"on_each_member's_sign": {"agree": 3, "disagree": 1}, "on_each_pair's_order": {"agree": 5, "disagree": 0, "too_close_to_tell": 1}}, "HSE06-D3(BJ) against r²SCAN+rVV10": {"on_each_member's_sign": {"agree": 3, "disagree": 1}, "on_each_pair's_order": {"agree": 5, "disagree": 0, "too_close_to_tell": 1}, "mean_difference": 0.282, "mean_absolute_difference_as_percent_of_the_mean_size": 109.7, "mean_absolute_difference_in_changes_between_members_as_percent_of_their_mean_size": 37.4}, "rev-vdW-DF2 against r²SCAN+rVV10": {"on_each_member's_sign": {"agree": 4, "disagree": 0}, "on_each_pair's_order": {"agree": 6, "disagree": 0}, "mean_difference": 0.142, "mean_absolute_difference_as_percent_of_the_mean_size": 55.3, "mean_absolute_difference_in_changes_between_members_as_percent_of_their_mean_size": 39.5}, "ωB97M-V against r²SCAN+rVV10": {"on_each_member's_sign": {"agree": 3, "disagree": 0}, "on_each_pair's_order": {"agree": 3, "disagree": 0}, "mean_difference": 0.0, "mean_absolute_difference_as_percent_of_the_mean_size": 14.0, "mean_absolute_difference_in_changes_between_members_as_percent_of_their_mean_size": 15.9}, "RPBE against r²SCAN+rVV10": {"on_each_member's_sign": {"agree": 3, "disagree": 1}, "on_each_pair's_order": {"agree": 6, "disagree": 0}, "mean_difference": 1.46, "mean_absolute_difference_as_percent_of_the_mean_size": 567.0, "mean_absolute_difference_in_changes_between_members_as_percent_of_their_mean_size": 35.9}}}, {"quantity": "the energy for the atom to leave with its ligands, in eV", "methods_and_checks": ["A model of a step in thermal atomic layer etching. Materials and reagents are varied systematically, so this pair needn't be a known or workable etch. Each value is the energy of its equation's right side less the left, so a large positive one is a very unfavourable step. What isn't in square brackets is a gas. Each gas is the one written molecule, though some would condense or form dimers, as those of Al and Ga do strongly. Plane-wave PAW DFT, with no zero-point terms. Learned potentials proposed the structures, r²SCAN+rVV10 converged them, and any other method is a single point on those. RPBE has no dispersion term, so can put a state that dispersion binds, as it does a large adsorbed molecule, far too high. This sort missed our check against the temperatures at which chlorosilanes and TiCl₄ begin to etch fluoride powders, which tests only an order. Over 17 cases, the energy of an atom's whole removal from one flat face in r²SCAN+rVV10 put 28 of 38 like pairs (74%) in the measured order, where the mark was 75% and chance gives 50%. Those cases rest on seven slabs, and no other ligand or sort of surface was tested. With two or more ligands on the atom, one search alone can miss a far lower form. "], "members": [{"member": "CoF₂", "note": "[Co with 2 hfac] → [vacancy] + Co(hfac)₂. With 2 hfac, a form with a ligand on a neighbouring atom may lie lower. In r²SCAN+rVV10 another spin of Co(hfac)₂ lies within 0.3 eV, which the other methods didn't calculate and may prefer. In r²SCAN+rVV10 the vacancy can heal by 0.5 eV. HSE06-D3(BJ), RPBE and rev-vdW-DF2 are less sure here.", "r²SCAN+rVV10": 3.32, "HSE06-D3(BJ)": 2.4, "rev-vdW-DF2": 2.15, "RPBE": -1.46}, {"member": "MgF₂", "note": "[Mg with 2 hfac] → [vacancy] + Mg(hfac)₂. By a learned potential, the surface with 2 hfac on its Mg atom and 2 F fewer is metastable by about 1.1 eV. In r²SCAN+rVV10 the vacancy can heal by 1.0 eV.", "r²SCAN+rVV10": 4.53, "HSE06-D3(BJ)": 3.98, "rev-vdW-DF2": 3.47, "RPBE": 0.32, "ωB97M-V": 4.32}, {"member": "NiF₂", "note": "[Ni with 2 hfac] → [vacancy] + Ni(hfac)₂. With 2 hfac, a form with a ligand on a neighbouring atom may lie lower. In r²SCAN+rVV10 another spin of Ni(hfac)₂ lies within 0.3 eV, which the other methods didn't calculate and may prefer. The Ni ion's spin changes, on which methods differ much. In r²SCAN+rVV10 the vacancy can heal by 0.9 eV. HSE06-D3(BJ) is less sure here. Its own record lists a doubt.", "r²SCAN+rVV10": 4.59, "HSE06-D3(BJ)": 3.74, "rev-vdW-DF2": 2.46, "RPBE": -1.04, "ωB97M-V": 4.77}, {"member": "ZnF₂", "note": "[Zn with 2 hfac] → [vacancy] + Zn(hfac)₂. By a learned potential, the surface with 2 hfac on its Zn atom and 2 F fewer is metastable by about 1.2 eV. In r²SCAN+rVV10 the vacancy can heal by 0.7 eV. Its own record lists a doubt.", "r²SCAN+rVV10": 3.11, "HSE06-D3(BJ)": 2.16, "rev-vdW-DF2": 1.93, "RPBE": -1.45, "ωB97M-V": 2.92}], "agreement": {"margin": 0.03, "all methods but RPBE": {"on_each_member's_sign": {"agree": 4, "disagree": 0}, "on_each_pair's_order": {"agree": 5, "disagree": 1}}, "all methods": {"on_each_member's_sign": {"agree": 1, "disagree": 3}, "on_each_pair's_order": {"agree": 4, "disagree": 1, "too_close_to_tell": 1}}, "HSE06-D3(BJ) against r²SCAN+rVV10": {"on_each_member's_sign": {"agree": 4, "disagree": 0}, "on_each_pair's_order": {"agree": 5, "disagree": 1}, "mean_difference": -0.817, "mean_absolute_difference_as_percent_of_the_mean_size": 21.0, "mean_absolute_difference_in_changes_between_members_as_percent_of_their_mean_size": 22.5}, "rev-vdW-DF2 against r²SCAN+rVV10": {"on_each_member's_sign": {"agree": 4, "disagree": 0}, "on_each_pair's_order": {"agree": 5, "disagree": 1}, "mean_difference": -1.39, "mean_absolute_difference_as_percent_of_the_mean_size": 35.6, "mean_absolute_difference_in_changes_between_members_as_percent_of_their_mean_size": 57.0}, "ωB97M-V against r²SCAN+rVV10": {"on_each_member's_sign": {"agree": 3, "disagree": 0}, "on_each_pair's_order": {"agree": 3, "disagree": 0}, "mean_difference": -0.0733, "mean_absolute_difference_as_percent_of_the_mean_size": 4.7, "mean_absolute_difference_in_changes_between_members_as_percent_of_their_mean_size": 26.4}, "RPBE against r²SCAN+rVV10": {"on_each_member's_sign": {"agree": 1, "disagree": 3}, "on_each_pair's_order": {"agree": 4, "disagree": 1, "too_close_to_tell": 1}, "mean_difference": -4.79, "mean_absolute_difference_as_percent_of_the_mean_size": 123.3, "mean_absolute_difference_in_changes_between_members_as_percent_of_their_mean_size": 79.3}}}, {"quantity": "the energy of the whole removal from this site, in eV", "methods_and_checks": ["A model of a step in thermal atomic layer etching. Materials and reagents are varied systematically, so this pair needn't be a known or workable etch. Each value is the energy of its equation's right side less the left, so a large positive one is a very unfavourable step. What isn't in square brackets is a gas. Each gas is the one written molecule, though some would condense or form dimers, as those of Al and Ga do strongly. Plane-wave PAW DFT, with no zero-point terms. Learned potentials proposed the structures, r²SCAN+rVV10 converged them, and any other method is a single point on those. RPBE has no dispersion term, so can put a state that dispersion binds, as it does a large adsorbed molecule, far too high. This sort missed our check against the temperatures at which chlorosilanes and TiCl₄ begin to etch fluoride powders, which tests only an order. Over 17 cases, the energy of an atom's whole removal from one flat face in r²SCAN+rVV10 put 28 of 38 like pairs (74%) in the measured order, where the mark was 75% and chance gives 50%. Those cases rest on seven slabs, and no other ligand or sort of surface was tested. With two or more ligands on the atom, one search alone can miss a far lower form. "], "members": [{"member": "CoF₂", "note": "[surface] + 2 Hhfac → [vacancy] + Co(hfac)₂ + 2 HF. In r²SCAN+rVV10 another spin of Co(hfac)₂ lies within 0.3 eV, which the other methods didn't calculate and may prefer. In r²SCAN+rVV10 the vacancy can heal by 0.5 eV. HSE06-D3(BJ), RPBE and rev-vdW-DF2 are less sure here.", "r²SCAN+rVV10": 2.58, "HSE06-D3(BJ)": 2.39, "rev-vdW-DF2": 1.68, "RPBE": 0.67}, {"member": "MgF₂", "note": "[surface] + 2 Hhfac → [vacancy] + Mg(hfac)₂ + 2 HF. In r²SCAN+rVV10 the vacancy can heal by 1.0 eV.", "r²SCAN+rVV10": 4.31, "HSE06-D3(BJ)": 4.04, "rev-vdW-DF2": 3.79, "RPBE": 2.89, "ωB97M-V": 4.08}, {"member": "NiF₂", "note": "[surface] + 2 Hhfac → [vacancy] + Ni(hfac)₂ + 2 HF. In r²SCAN+rVV10 another spin of Ni(hfac)₂ lies within 0.3 eV, which the other methods didn't calculate and may prefer. The Ni ion's spin changes, on which methods differ much. In r²SCAN+rVV10 the vacancy can heal by 0.9 eV. HSE06-D3(BJ) is less sure here. Its own record lists a doubt.", "r²SCAN+rVV10": 3.43, "HSE06-D3(BJ)": 3.37, "rev-vdW-DF2": 1.77, "RPBE": 1.06, "ωB97M-V": 3.76}, {"member": "ZnF₂", "note": "[surface] + 2 Hhfac → [vacancy] + Zn(hfac)₂ + 2 HF. In r²SCAN+rVV10 the vacancy can heal by 0.7 eV. Its own record lists a doubt.", "r²SCAN+rVV10": 2.7, "HSE06-D3(BJ)": 2.28, "rev-vdW-DF2": 2.09, "RPBE": 1.11, "ωB97M-V": 2.52}], "agreement": {"margin": 0.03, "all methods but RPBE": {"on_each_member's_sign": {"agree": 4, "disagree": 0}, "on_each_pair's_order": {"agree": 4, "disagree": 2}}, "all methods": {"on_each_member's_sign": {"agree": 4, "disagree": 0}, "on_each_pair's_order": {"agree": 4, "disagree": 2}}, "HSE06-D3(BJ) against r²SCAN+rVV10": {"on_each_member's_sign": {"agree": 4, "disagree": 0}, "on_each_pair's_order": {"agree": 5, "disagree": 1}, "mean_difference": -0.235, "mean_absolute_difference_as_percent_of_the_mean_size": 7.2, "mean_absolute_difference_in_changes_between_members_as_percent_of_their_mean_size": 19.6}, "rev-vdW-DF2 against r²SCAN+rVV10": {"on_each_member's_sign": {"agree": 4, "disagree": 0}, "on_each_pair's_order": {"agree": 5, "disagree": 1}, "mean_difference": -0.923, "mean_absolute_difference_as_percent_of_the_mean_size": 28.3, "mean_absolute_difference_in_changes_between_members_as_percent_of_their_mean_size": 62.7}, "ωB97M-V against r²SCAN+rVV10": {"on_each_member's_sign": {"agree": 3, "disagree": 0}, "on_each_pair's_order": {"agree": 3, "disagree": 0}, "mean_difference": -0.0267, "mean_absolute_difference_as_percent_of_the_mean_size": 7.1, "mean_absolute_difference_in_changes_between_members_as_percent_of_their_mean_size": 34.8}, "RPBE against r²SCAN+rVV10": {"on_each_member's_sign": {"agree": 4, "disagree": 0}, "on_each_pair's_order": {"agree": 5, "disagree": 1}, "mean_difference": -1.82, "mean_absolute_difference_as_percent_of_the_mean_size": 56.0, "mean_absolute_difference_in_changes_between_members_as_percent_of_their_mean_size": 53.5}}}, {"quantity": "the energy of the whole removal from the bulk crystal, in eV", "methods_and_checks": ["A model of a step in thermal atomic layer etching. Materials and reagents are varied systematically, so this pair needn't be a known or workable etch. Each value is the energy of its equation's right side less the left, so a large positive one is a very unfavourable step. What isn't in square brackets is a gas. Each gas is the one written molecule, though some would condense or form dimers, as those of Al and Ga do strongly. Plane-wave PAW DFT, with no zero-point terms. Learned potentials proposed the structures, r²SCAN+rVV10 converged them, and any other method is a single point on those. RPBE has no dispersion term, so can put a state that dispersion binds, as it does a large adsorbed molecule, far too high. This sort missed our check against the temperatures at which chlorosilanes and TiCl₄ begin to etch fluoride powders, which tests only an order. Over 17 cases, the energy of an atom's whole removal from one flat face in r²SCAN+rVV10 put 28 of 38 like pairs (74%) in the measured order, where the mark was 75% and chance gives 50%. Those cases rest on seven slabs, and no other ligand or sort of surface was tested. With two or more ligands on the atom, one search alone can miss a far lower form. "], "members": [{"member": "CoF₂", "note": "[Co's share of the crystal] + 2 Hhfac → Co(hfac)₂ + 2 HF. In r²SCAN+rVV10 another spin of Co(hfac)₂ lies within 0.3 eV, which the other methods didn't calculate and may prefer.", "r²SCAN+rVV10": 1.34, "HSE06-D3(BJ)": 1.24, "rev-vdW-DF2": 0.81, "RPBE": 0.23}, {"member": "MgF₂", "note": "[Mg's share of the crystal] + 2 Hhfac → Mg(hfac)₂ + 2 HF.", "r²SCAN+rVV10": 2.48, "HSE06-D3(BJ)": 2.32, "rev-vdW-DF2": 2.18, "RPBE": 1.55, "ωB97M-V": 2.3}, {"member": "NiF₂", "note": "[Ni's share of the crystal] + 2 Hhfac → Ni(hfac)₂ + 2 HF. In r²SCAN+rVV10 another spin of Ni(hfac)₂ lies within 0.3 eV, which the other methods didn't calculate and may prefer. The Ni ion's spin changes, on which methods differ much. Its own record lists a doubt.", "r²SCAN+rVV10": 1.47, "HSE06-D3(BJ)": 1.55, "rev-vdW-DF2": 0.25, "RPBE": -0.03, "ωB97M-V": 1.77}, {"member": "ZnF₂", "note": "[Zn's share of the crystal] + 2 Hhfac → Zn(hfac)₂ + 2 HF. Its own record lists a doubt.", "r²SCAN+rVV10": 1.52, "HSE06-D3(BJ)": 1.27, "rev-vdW-DF2": 1.16, "RPBE": 0.55, "ωB97M-V": 1.4}], "agreement": {"margin": 0.03, "all methods but RPBE": {"on_each_member's_sign": {"agree": 4, "disagree": 0}, "on_each_pair's_order": {"agree": 3, "disagree": 2, "too_close_to_tell": 1}}, "all methods": {"on_each_member's_sign": {"agree": 3, "disagree": 0, "too_close_to_tell": 1}, "on_each_pair's_order": {"agree": 3, "disagree": 2, "too_close_to_tell": 1}}, "HSE06-D3(BJ) against r²SCAN+rVV10": {"on_each_member's_sign": {"agree": 4, "disagree": 0}, "on_each_pair's_order": {"agree": 4, "disagree": 1, "too_close_to_tell": 1}, "mean_difference": -0.108, "mean_absolute_difference_as_percent_of_the_mean_size": 8.7, "mean_absolute_difference_in_changes_between_members_as_percent_of_their_mean_size": 30.3}, "rev-vdW-DF2 against r²SCAN+rVV10": {"on_each_member's_sign": {"agree": 4, "disagree": 0}, "on_each_pair's_order": {"agree": 5, "disagree": 1}, "mean_difference": -0.603, "mean_absolute_difference_as_percent_of_the_mean_size": 35.4, "mean_absolute_difference_in_changes_between_members_as_percent_of_their_mean_size": 84.4}, "ωB97M-V against r²SCAN+rVV10": {"on_each_member's_sign": {"agree": 3, "disagree": 0}, "on_each_pair's_order": {"agree": 2, "disagree": 1}, "mean_difference": 0.0, "mean_absolute_difference_as_percent_of_the_mean_size": 11.0, "mean_absolute_difference_in_changes_between_members_as_percent_of_their_mean_size": 47.5}, "RPBE against r²SCAN+rVV10": {"on_each_member's_sign": {"agree": 3, "disagree": 0, "too_close_to_tell": 1}, "on_each_pair's_order": {"agree": 5, "disagree": 1}, "mean_difference": -1.13, "mean_absolute_difference_as_percent_of_the_mean_size": 66.2, "mean_absolute_difference_in_changes_between_members_as_percent_of_their_mean_size": 53.3}}}]}